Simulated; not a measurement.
{"formula": "BaGeAs2", "space_group": "C2/c", "property": "spin–orbit splittings at the band edges", "method": {"name": "r²SCAN with spin–orbit coupling", "program": "dft", "known_error": "In our tests on 11 semiconductors with no atom heavier than tellurium, r²SCAN's split-off energies were typically 5% under the measured ones (in Carrier and Wei, arXiv:cond-mat/0403409), while its gaps are usually too narrow, and its spin splittings have had only one test against measurement (Sakano et al., arXiv:1205.3005)."}, "notes": ["The bands, and so the gap, were made self-consistent with spin–orbit coupling, with no atom moved.", "The crystal has an inversion, which with time reversal keeps every level twofold, so no band's spins are split.", "Coordinates of k are in the reciprocal axes of the conventional cell."], "caution": "The crystal's structure or ground state is in some doubt; see the notes after the results.", "structure": {"cell": {"a": 10.971, "b": 10.974, "c": 15.217, "beta": 100.25}, "sites": [["Ba", "8f", 0.029, 0.1802, 0.3987], ["Ba", "8f", 0.2112, 0.4433, 0.1156], ["Ge", "8f", 0.1031, 0.1873, 0.6627], ["Ge", "8f", 0.1461, 0.4378, 0.8329], ["As", "4e", 0, 0.4177, 0.25], ["As", "4e", 0, 0.95, 0.25], ["As", "8f", 0.0404, 0.3221, 0.9333], ["As", "8f", 0.1987, 0.0529, 0.566], ["As", "8f", 0.2343, 0.1905, 0.251]], "relaxed_in": "r²SCAN+rVV10", "starting_structure": "a calculated one from the Alexandria database"}, "values": {"r²SCAN_gap_without_the_coupling_eV": 0.9, "r²SCAN_gap_with_the_coupling_eV": 0.85, "valence_top_at": "Γ", "conduction_bottom_at": "near k = (0.02, 0, 0.43)", "valence_spin_splitting_meV": 0, "valence_spin_splitting_coefficient_α_eV_Å": 0, "conduction_spin_splitting_meV": 0, "conduction_spin_splitting_coefficient_α_eV_Å": 0}, "ground_state": {"method": "r²SCAN+rVV10", "program": "dft", "energy_above_hull_meV_per_atom": 19, "magnetic_order": "none"}, "notes_on_the_results": {"notes": ["Without the coupling, neither edge is a threefold level that lies clear of the other bands, so no split-off energy is given.", "The remaining notes are on the crystal's structure and ground state.", "At its size, the gap in r²SCAN+rVV10 is typically 20 to 40% too narrow, by our tests, and can be under half the real one."]}, "run_times": {"this_property": ["r²SCAN single point (32 atoms, 16 k-points): 61 s on 4 vCPUs (Intel Xeon).", "r²SCAN single point (32 atoms, 48 k-points): 42 s on 16 vCPUs (Intel Xeon).", "r²SCAN single point with band energies, 3 runs (32 atoms, 30 k-points): from 32 s (bands at 52 k-points) to 35 s (bands at 25 k-points) on 16 vCPUs, summing to 99 s.", "r²SCAN+SOC single point with band energies (32 atoms, 18 k-points, with a search for the band edges over many further k-points): 44 s on 16 vCPUs (AMD EPYC).", "Together these used 53 vCPU-minutes."]}}